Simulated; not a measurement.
{"series": "Core levels after adsorption of CO2 on bare oxides", "what_changes": "the oxide", "about": "These values are gathered from the members' own records, and the series may have further members that aren't given here. A pair of members is compared in the methods that have both. The methods disagree on it if two put it in opposite orders, each by more than any stated margin, and it's otherwise too close to tell if one is within that margin. Signs are counted likewise. A percentage is null where the mean size is within the margin. Agreement between methods doesn't show that they're right.", "quantities": [{"quantity": "O 1s binding energy from the clean face's vacuum level, in eV", "methods_and_checks": ["Plane-wave PAW DFT in VASP 6.6.1, as the difference of total energies with and without a core hole, corrected on a surface for the hole's periodic images. Each functional takes the same structure, which r²SCAN+rVV10 in our DFT code relaxed, mostly from a learned potential's proposal. Each element's binding energies are tied to one measured line, so the functionals' agreement on their size shows little, and it's their changes between members that test them. The runs have a frozen core, and on our test molecules r²SCAN's 2p shifts of Al, Si, P and S were on average 6 to 7% larger than all-electron PySCF's, by up to 0.6 eV, and some metals' were off by as large a share or more. A small shift whose initial- and final-state parts nearly cancel can be off by a larger one. A member with unlike atoms of an element gives the sort that its note names. Unless the quantity names an element, that atom can be of another element from one member to the next, as the one that binds comes first. Outside metals each face has its own zero, its vacuum level, so a change of binding energy between faces includes that of their potentials, and spectra wouldn't show it as it stands. Members can differ in their site and coverage, and their own records have the known errors."], "members": [{"member": "bare MgO(100)", "note": "1s of O in CO2, bonded to C, and to Mg of the surface", "r²SCAN": 536.12, "HSE06": 536.03, "PBEsol": 536.17}, {"member": "bare α-Al₂O₃(0001)", "note": "1s of O in CO2, bonded to C, and to Al of the surface", "r²SCAN": 538.22, "HSE06": 538.17, "PBEsol": 538.23}, {"member": "bare monoclinic ZrO₂(-111)", "note": "1s of O in CO2, bonded to C, and to Zr of the surface; its sort is unchecked against measurements", "r²SCAN": 536.45, "HSE06": 536.47, "PBEsol": 536.52}, {"member": "bare monoclinic HfO₂(-111)", "note": "1s of O in CO2, bonded to C, and to Hf of the surface; its sort is unchecked against measurements", "r²SCAN": 536.73, "HSE06": 536.73, "PBEsol": 536.78}], "agreement": {"margin": 0.1, "all methods": {"on_each_member's_sign": {"agree": 4, "disagree": 0}, "on_each_pair's_order": {"agree": 6, "disagree": 0}}, "HSE06 against r²SCAN": {"on_each_member's_sign": {"agree": 4, "disagree": 0}, "on_each_pair's_order": {"agree": 6, "disagree": 0}, "mean_difference": -0.03, "mean_absolute_difference_as_percent_of_the_mean_size": 0.0, "mean_absolute_difference_in_changes_between_members_as_percent_of_their_mean_size": 5.8}, "PBEsol against r²SCAN": {"on_each_member's_sign": {"agree": 4, "disagree": 0}, "on_each_pair's_order": {"agree": 6, "disagree": 0}, "mean_difference": 0.045, "mean_absolute_difference_as_percent_of_the_mean_size": 0.0, "mean_absolute_difference_in_changes_between_members_as_percent_of_their_mean_size": 2.7}}}, {"quantity": "shift from free CO2's O bonded to C, in eV", "methods_and_checks": ["Plane-wave PAW DFT in VASP 6.6.1, as the difference of total energies with and without a core hole, corrected on a surface for the hole's periodic images. Each functional takes the same structure, which r²SCAN+rVV10 in our DFT code relaxed, mostly from a learned potential's proposal. Each element's binding energies are tied to one measured line, so the functionals' agreement on their size shows little, and it's their changes between members that test them. The runs have a frozen core, and on our test molecules r²SCAN's 2p shifts of Al, Si, P and S were on average 6 to 7% larger than all-electron PySCF's, by up to 0.6 eV, and some metals' were off by as large a share or more. A small shift whose initial- and final-state parts nearly cancel can be off by a larger one. A member with unlike atoms of an element gives the sort that its note names. Unless the quantity names an element, that atom can be of another element from one member to the next, as the one that binds comes first. Outside metals each face has its own zero, its vacuum level, so a change of binding energy between faces includes that of their potentials, and spectra wouldn't show it as it stands. Members can differ in their site and coverage, and their own records have the known errors."], "members": [{"member": "bare MgO(100)", "note": "1s of O in CO2, bonded to C, and to Mg of the surface; counted from free CO2's O bonded to C", "r²SCAN": -5.32, "HSE06": -5.39, "PBEsol": -5.25}, {"member": "bare α-Al₂O₃(0001)", "note": "1s of O in CO2, bonded to C, and to Al of the surface; counted from free CO2's O bonded to C", "r²SCAN": -3.22, "HSE06": -3.25, "PBEsol": -3.19}, {"member": "bare monoclinic ZrO₂(-111)", "note": "1s of O in CO2, bonded to C, and to Zr of the surface; counted from free CO2's O bonded to C; its sort is unchecked against measurements", "r²SCAN": -4.99, "HSE06": -4.95, "PBEsol": -4.9}, {"member": "bare monoclinic HfO₂(-111)", "note": "1s of O in CO2, bonded to C, and to Hf of the surface; counted from free CO2's O bonded to C; its sort is unchecked against measurements", "r²SCAN": -4.72, "HSE06": -4.69, "PBEsol": -4.64}], "agreement": {"margin": 0.1, "all methods": {"on_each_member's_sign": {"agree": 4, "disagree": 0}, "on_each_pair's_order": {"agree": 6, "disagree": 0}}, "HSE06 against r²SCAN": {"on_each_member's_sign": {"agree": 4, "disagree": 0}, "on_each_pair's_order": {"agree": 6, "disagree": 0}, "mean_difference": -0.0075, "mean_absolute_difference_as_percent_of_the_mean_size": 0.9, "mean_absolute_difference_in_changes_between_members_as_percent_of_their_mean_size": 5.9}, "PBEsol against r²SCAN": {"on_each_member's_sign": {"agree": 4, "disagree": 0}, "on_each_pair's_order": {"agree": 6, "disagree": 0}, "mean_difference": 0.0675, "mean_absolute_difference_as_percent_of_the_mean_size": 1.5, "mean_absolute_difference_in_changes_between_members_as_percent_of_their_mean_size": 2.9}}}, {"quantity": "C 1s binding energy from the clean face's vacuum level, in eV", "methods_and_checks": ["Plane-wave PAW DFT in VASP 6.6.1, as the difference of total energies with and without a core hole, corrected on a surface for the hole's periodic images. Each functional takes the same structure, which r²SCAN+rVV10 in our DFT code relaxed, mostly from a learned potential's proposal. Each element's binding energies are tied to one measured line, so the functionals' agreement on their size shows little, and it's their changes between members that test them. The runs have a frozen core, and on our test molecules r²SCAN's 2p shifts of Al, Si, P and S were on average 6 to 7% larger than all-electron PySCF's, by up to 0.6 eV, and some metals' were off by as large a share or more. A small shift whose initial- and final-state parts nearly cancel can be off by a larger one. A member with unlike atoms of an element gives the sort that its note names. Unless the quantity names an element, that atom can be of another element from one member to the next, as the one that binds comes first. Outside metals each face has its own zero, its vacuum level, so a change of binding energy between faces includes that of their potentials, and spectra wouldn't show it as it stands. Members can differ in their site and coverage, and their own records have the known errors."], "members": [{"member": "bare MgO(100)", "note": "1s of C in CO2, bonded to 2 O, and to O of the surface; its own record has a doubt. Its energy was slow to settle, probably as electrons drifted into a level that the hole pulls down, so every functional's value may include some or all of that transfer.", "r²SCAN": 293.84, "HSE06": 294.08, "PBEsol": 293.66}, {"member": "bare α-Al₂O₃(0001)", "note": "1s of C in CO2, bonded to 2 O, and to O of the surface; its own record has a doubt. Its energy was slow to settle, probably as electrons drifted into a level that the hole pulls down, so every functional's value may include some or all of that transfer. Its values, but for PBEsol's, are from a second start, which stops sooner, with less transfer of electrons, and where a transfer is real the first may be the better.", "r²SCAN": 295.84, "HSE06": 296.14, "PBEsol": 295.56}, {"member": "bare monoclinic ZrO₂(-111)", "note": "1s of C in CO2, bonded to 2 O, and to O and Zr of the surface; its own record has a doubt; its sort is unchecked against measurements. Its energy was slow to settle, probably as electrons drifted into a level that the hole pulls down, so every functional's value may include some or all of that transfer.", "r²SCAN": 294.55, "HSE06": 294.86, "PBEsol": 294.36}, {"member": "bare monoclinic HfO₂(-111)", "note": "1s of C in CO2, bonded to 2 O, and to O and Hf of the surface; its own record has a doubt; its sort is unchecked against measurements. Its energy was slow to settle, probably as electrons drifted into a level that the hole pulls down, so every functional's value may include some or all of that transfer.", "r²SCAN": 294.81, "HSE06": 295.11, "PBEsol": 294.61}], "agreement": {"margin": 0.1, "all methods": {"on_each_member's_sign": {"agree": 4, "disagree": 0}, "on_each_pair's_order": {"agree": 6, "disagree": 0}}, "HSE06 against r²SCAN": {"on_each_member's_sign": {"agree": 4, "disagree": 0}, "on_each_pair's_order": {"agree": 6, "disagree": 0}, "mean_difference": 0.288, "mean_absolute_difference_as_percent_of_the_mean_size": 0.1, "mean_absolute_difference_in_changes_between_members_as_percent_of_their_mean_size": 3.4}, "PBEsol against r²SCAN": {"on_each_member's_sign": {"agree": 4, "disagree": 0}, "on_each_pair's_order": {"agree": 6, "disagree": 0}, "mean_difference": -0.212, "mean_absolute_difference_as_percent_of_the_mean_size": 0.1, "mean_absolute_difference_in_changes_between_members_as_percent_of_their_mean_size": 5.0}}}, {"quantity": "shift from free CO2's C bonded to 2 O, in eV", "methods_and_checks": ["Plane-wave PAW DFT in VASP 6.6.1, as the difference of total energies with and without a core hole, corrected on a surface for the hole's periodic images. Each functional takes the same structure, which r²SCAN+rVV10 in our DFT code relaxed, mostly from a learned potential's proposal. Each element's binding energies are tied to one measured line, so the functionals' agreement on their size shows little, and it's their changes between members that test them. The runs have a frozen core, and on our test molecules r²SCAN's 2p shifts of Al, Si, P and S were on average 6 to 7% larger than all-electron PySCF's, by up to 0.6 eV, and some metals' were off by as large a share or more. A small shift whose initial- and final-state parts nearly cancel can be off by a larger one. A member with unlike atoms of an element gives the sort that its note names. Unless the quantity names an element, that atom can be of another element from one member to the next, as the one that binds comes first. Outside metals each face has its own zero, its vacuum level, so a change of binding energy between faces includes that of their potentials, and spectra wouldn't show it as it stands. Members can differ in their site and coverage, and their own records have the known errors."], "members": [{"member": "bare MgO(100)", "note": "1s of C in CO2, bonded to 2 O, and to O of the surface; counted from free CO2's C bonded to 2 O; its own record has a doubt. Its energy was slow to settle, probably as electrons drifted into a level that the hole pulls down, so every functional's value may include some or all of that transfer.", "r²SCAN": -3.79, "HSE06": -3.83, "PBEsol": -3.72}, {"member": "bare α-Al₂O₃(0001)", "note": "1s of C in CO2, bonded to 2 O, and to O of the surface; counted from free CO2's C bonded to 2 O; its own record has a doubt. Its energy was slow to settle, probably as electrons drifted into a level that the hole pulls down, so every functional's value may include some or all of that transfer. Its values, but for PBEsol's, are from a second start, which stops sooner, with less transfer of electrons, and where a transfer is real the first may be the better.", "r²SCAN": -1.79, "HSE06": -1.77, "PBEsol": -1.82}, {"member": "bare monoclinic ZrO₂(-111)", "note": "1s of C in CO2, bonded to 2 O, and to O and Zr of the surface; counted from free CO2's C bonded to 2 O; its own record has a doubt; its sort is unchecked against measurements. Its energy was slow to settle, probably as electrons drifted into a level that the hole pulls down, so every functional's value may include some or all of that transfer.", "r²SCAN": -3.08, "HSE06": -3.05, "PBEsol": -3.02}, {"member": "bare monoclinic HfO₂(-111)", "note": "1s of C in CO2, bonded to 2 O, and to O and Hf of the surface; counted from free CO2's C bonded to 2 O; its own record has a doubt; its sort is unchecked against measurements. Its energy was slow to settle, probably as electrons drifted into a level that the hole pulls down, so every functional's value may include some or all of that transfer.", "r²SCAN": -2.82, "HSE06": -2.8, "PBEsol": -2.77}], "agreement": {"margin": 0.1, "all methods": {"on_each_member's_sign": {"agree": 4, "disagree": 0}, "on_each_pair's_order": {"agree": 6, "disagree": 0}}, "HSE06 against r²SCAN": {"on_each_member's_sign": {"agree": 4, "disagree": 0}, "on_each_pair's_order": {"agree": 6, "disagree": 0}, "mean_difference": 0.0075, "mean_absolute_difference_as_percent_of_the_mean_size": 1.0, "mean_absolute_difference_in_changes_between_members_as_percent_of_their_mean_size": 3.4}, "PBEsol against r²SCAN": {"on_each_member's_sign": {"agree": 4, "disagree": 0}, "on_each_pair's_order": {"agree": 6, "disagree": 0}, "mean_difference": 0.0375, "mean_absolute_difference_as_percent_of_the_mean_size": 1.8, "mean_absolute_difference_in_changes_between_members_as_percent_of_their_mean_size": 5.0}}}, {"quantity": "shift from the substrate's own line, of a surface atom that the species has changed, in eV", "methods_and_checks": ["Plane-wave PAW DFT in VASP 6.6.1, as the difference of total energies with and without a core hole, corrected on a surface for the hole's periodic images. Each functional takes the same structure, which r²SCAN+rVV10 in our DFT code relaxed, mostly from a learned potential's proposal. Each element's binding energies are tied to one measured line, so the functionals' agreement on their size shows little, and it's their changes between members that test them. The runs have a frozen core, and on our test molecules r²SCAN's 2p shifts of Al, Si, P and S were on average 6 to 7% larger than all-electron PySCF's, by up to 0.6 eV, and some metals' were off by as large a share or more. A small shift whose initial- and final-state parts nearly cancel can be off by a larger one. A member with unlike atoms of an element gives the sort that its note names. Unless the quantity names an element, that atom can be of another element from one member to the next, as the one that binds comes first. Outside metals each face has its own zero, its vacuum level, so a change of binding energy between faces includes that of their potentials, and spectra wouldn't show it as it stands. Members can differ in their site and coverage, and their own records have the known errors."], "members": [{"member": "bare MgO(100)", "note": "2p3/2 of surface Mg bonded to 5 O, and to O of the species", "r²SCAN": 0.8, "HSE06": 0.85, "PBEsol": 0.79}, {"member": "bare α-Al₂O₃(0001)", "note": "1s of surface O bonded to 3 Al, and to C of the species", "r²SCAN": 3.09, "HSE06": 3.18, "PBEsol": 2.99}, {"member": "bare monoclinic ZrO₂(-111)", "note": "3d5/2 of surface Zr bonded to 6 O, and to O of the species; its sort is unchecked against measurements", "r²SCAN": 0.08, "HSE06": 0.1, "PBEsol": 0.07}, {"member": "bare monoclinic HfO₂(-111)", "note": "4f7/2 of surface Hf bonded to 6 O, and to O of the species; its sort is unchecked against measurements", "r²SCAN": 0.12, "HSE06": 0.14, "PBEsol": 0.11}], "agreement": {"margin": 0.1, "all methods": {"on_each_member's_sign": {"agree": 3, "disagree": 0, "too_close_to_tell": 1}, "on_each_pair's_order": {"agree": 5, "disagree": 0, "too_close_to_tell": 1}}, "HSE06 against r²SCAN": {"on_each_member's_sign": {"agree": 3, "disagree": 0, "too_close_to_tell": 1}, "on_each_pair's_order": {"agree": 5, "disagree": 0, "too_close_to_tell": 1}, "mean_difference": 0.045, "mean_absolute_difference_as_percent_of_the_mean_size": 4.4, "mean_absolute_difference_in_changes_between_members_as_percent_of_their_mean_size": 2.5}, "PBEsol against r²SCAN": {"on_each_member's_sign": {"agree": 3, "disagree": 0, "too_close_to_tell": 1}, "on_each_pair's_order": {"agree": 5, "disagree": 0, "too_close_to_tell": 1}, "mean_difference": -0.0325, "mean_absolute_difference_as_percent_of_the_mean_size": 3.2, "mean_absolute_difference_in_changes_between_members_as_percent_of_their_mean_size": 2.8}}}]}